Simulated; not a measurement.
{"formula": "Ba2MgAs2", "space_group": "Cmc2_1", "property": "Seebeck coefficient against doping and temperature", "of": {"carriers": "holes"}, "method": {"name": "Boltzmann equation at a constant relaxation time, on HSE06's bands with spin–orbit coupling, as our own script fitted them to its levels and r²SCAN's", "program": "The DFT code and BoltzTraP2 26.3.1", "known_error": "In our only tests with gaps over 1 eV in r²SCAN, on three oxides and TiCoSb, whose gaps reach 2.2 eV, it fell short of all 14 measured coefficients, typically by a third. Our checks add no k-points between the lines that a note describes, so a value can occasionally be off by several times what they show, above all where many bands cross near an edge, as in a supercell."}, "notes": ["Each mass is that of one parabolic band with as many holes and the same conductivity or Seebeck coefficient.", "The values without an axis are for grains of all orientations side by side.", "While one sign of carrier conducts, the coefficient depends on how the relaxation time changes with energy, and not on its length. The second set of values has scattering in proportion to the density of states, which in doped crystals missed measurements by more, nearly always falling short, and sometimes had the wrong sign.", "Doping only moves the Fermi level in the static crystal's bands, which is crude at 10²¹ per cm³. Phonon drag and polarons are left out, and whether the crystal can be so doped or so heated isn't calculated.", "The remaining notes are on the crystal's structure and ground state.", "The gap in r²SCAN+rVV10 is typically 20 to 30% too narrow, by our tests."], "values": {"net_doping_per_cm3": [1e+18, 1e+19, 1e+20, 1e+21], "seebeck_coefficient_microvolt_per_K": {"300 K": [439, 249, 110, 35], "600 K": [570, 374, 200, 73], "900 K": [645, 448, 260, 105]}, "seebeck_coefficient_with_scattering_by_density_of_states_microvolt_per_K": {"300 K": [367, 177, 34, -3], "600 K": [473, 277, 104, 11], "900 K": [543, 347, 162, 29]}, "seebeck_coefficient_by_axis_microvolt_per_K": {"a": {"300 K": [435, 244, 103, 39], "600 K": [563, 367, 195, 79], "900 K": [642, 446, 259, 111]}, "b": {"300 K": [436, 246, 102, 37], "600 K": [561, 365, 191, 77], "900 K": [639, 442, 255, 110]}, "c": {"300 K": [456, 268, 136, 28], "600 K": [598, 402, 222, 58], "900 K": [657, 460, 267, 88]}}, "conductivity_over_relaxation_time_1e18_per_ohm_m_s": {"300 K": [0.045, 0.44, 3.4, 22], "600 K": [0.034, 0.33, 3.0, 20], "900 K": [0.026, 0.26, 2.5, 18]}, "conductivity_over_relaxation_time_by_axis_1e18_per_ohm_m_s": {"a": {"300 K": [0.085, 0.82, 6.1, 37], "600 K": [0.06, 0.59, 5.2, 34], "900 K": [0.046, 0.46, 4.3, 31]}, "b": {"300 K": [0.028, 0.27, 2.0, 11], "600 K": [0.02, 0.19, 1.7, 11], "900 K": [0.015, 0.15, 1.4, 9.6]}, "c": {"300 K": [0.023, 0.22, 2.1, 19], "600 K": [0.021, 0.21, 2.0, 16], "900 K": [0.018, 0.18, 1.8, 13]}}, "undoped_seebeck_coefficient_microvolt_per_K": {"600 K": -380, "900 K": -321}, "undoped_seebeck_coefficient_with_scattering_by_density_of_states_microvolt_per_K": {"600 K": -686, "900 K": -550}, "undoped_seebeck_coefficient_by_axis_microvolt_per_K": {"a": {"600 K": -424, "900 K": -356}, "b": {"600 K": -114, "900 K": -60}, "c": {"600 K": -443, "900 K": -377}}, "undoped_conductivity_over_relaxation_time_1e18_per_ohm_m_s": {"600 K": 5e-06, "900 K": 0.00088}, "undoped_conductivity_over_relaxation_time_by_axis_1e18_per_ohm_m_s": {"a": {"600 K": 9.4e-06, "900 K": 0.0016}, "b": {"600 K": 2.3e-06, "900 K": 0.00036}, "c": {"600 K": 3.3e-06, "900 K": 0.00065}}, "undoped_carriers_of_each_sign_per_cm3": {"600 K": 52000000000000.0, "900 K": 1.1e+16}, "fermi_level_below_the_valence_band_top_eV": {"300 K": [-0.07, 0.0, 0.09, 0.29], "600 K": [-0.2, -0.08, 0.05, 0.27], "900 K": [-0.38, -0.2, -0.01, 0.24]}, "conductivity_mass_in_electron_masses": {"300 K": [0.62, 0.65, 0.83, 1.3], "600 K": [0.84, 0.85, 0.95, 1.4], "900 K": [1.1, 1.1, 1.1, 1.6]}, "seebeck_mass_in_electron_masses": {"300 K": [0.66, 0.67, 0.87, 1.2], "600 K": [0.9, 0.92, 1.0, 1.3], "900 K": [1.1, 1.1, 1.1, 1.3]}, "highest_power_factor_over_relaxation_time_1e10_W_per_m_K2_s": {"300 K": 5.5, "600 K": 15, "900 K": 23}, "doping_at_that_power_factor_per_cm3": {"300 K": 4e+20, "600 K": 3e+20, "900 K": 4e+20}, "seebeck_coefficient_at_that_power_factor_microvolt_per_K": {"300 K": 74, "600 K": 129, "900 K": 155}, "with_a_coefficient_of_at_least_100_microvolt_per_K": {"highest_power_factor_over_relaxation_time_1e10_W_per_m_K2_s": {"300 K": 4.4}, "doping_at_that_power_factor_per_cm3": {"300 K": 1e+20}, "seebeck_coefficient_at_that_power_factor_microvolt_per_K": {"300 K": 100}}, "gap_of_these_bands_eV": 1.4}, "structure": {"cell": {"a": 4.58, "b": 17.3, "c": 8.138}, "sites": [["Ba", "4a", 0, 0.0422, 0], ["Ba", "4a", 0, 0.2037, 0.3275], ["Mg", "4a", 0, 0.4072, 0.1411], ["As", "4a", 0, 0.168, 0.7135], ["As", "4a", 0, 0.4437, 0.8031]], "relaxed_in": "r²SCAN+rVV10", "starting_structure": "a calculated one from the Open Quantum Materials Database"}, "ground_state": {"method": "r²SCAN+rVV10", "program": "dft", "energy_above_hull_meV_per_atom": 0, "magnetic_order": "none"}, "notes_on_the_results": {"notes": ["The bands are r²SCAN's, corrected by a fit to HSE06's own levels at 38 k-points. Near the edges the fit misses a point that is left out of it by about 4 meV, on average.", "The bands have a gap of 1.40 eV, against a gap of 1.16 eV in r²SCAN with spin–orbit coupling.", "Within 0.3 eV of their top, the valence bands have maxima at Γ (one valley) and at Γ (one valley, 0.17 eV lower).", "The sums count the calculated bands' states within 1.2 eV of the band edges, with BoltzTraP2's limit on the Fermi function's argument (fd._FD_XMAX) set to 60. For the second set, our script finds the mean squared velocity at each energy in bins of 0.005 meV, on up to eight randomly shifted k-meshes.", "BoltzTraP2 interpolated the bands from 327 k-points that symmetry leaves distinct, and misses further points near the edges by about 1 meV. The crystal's lattice planes lie up to 8.7 Å apart, so each k-point near a band edge was put on a line of 16 across the zone, at right angles to those planes. As a check, the sums were repeated with lines of half as many, and with a Fourier series that is smoother from one line to the next, each time with other random shifts. That changes the given tables of Seebeck coefficients and conductivities by 2% or less, with a coefficient's size taken as at least 86 μV/K and at most 500.", "The undoped values hang on the gap, and the coefficient above all on the assumption that electrons and holes have the same relaxation time. At 600 and 900 K they hold only for a perfect crystal, since a real one's defects can outnumber so few carriers. At 300 K so few carriers cross the gap that they aren't given.", "The highest power factor is sought among the dopings of 10¹⁷ to 10²¹ per cm³ that give the coefficient the carriers' own sign, and leave the Fermi level within 0.5 eV of the gap. At 300 K its coefficient is under 100 μV/K in size, so the carriers' own conduction of heat would leave a poor thermoelectric."]}, "run_times": {"this_property": ["r²SCAN single point, 2 runs (10 atoms): 12 s (36 k-points) and 25 s (144 k-points) on 4 vCPUs (AMD EPYC).", "r²SCAN single point with band energies, 2 runs (10 atoms, 36 k-points): 18 s (bands at 17 k-points) and 36 s (bands at 62 k-points) on 4 vCPUs (AMD EPYC).", "r²SCAN+SOC single point with band energies, 4 runs (10 atoms, 36 k-points): from 10 s (bands at 6 k-points) to 38 s (bands at 67 k-points) on 16 vCPUs, summing to 1.9 min.", "Gaussian-process model of a hybrid's correction to the bands, 3 runs: 2 s each on 4 vCPUs (AMD EPYC), summing to 6 s.", "HSE06+SOC single point with band energies, 2 runs (10 atoms, 10 k-points, light settings): 2.4 min (bands at 14 k-points) and 3.7 min (bands at 18 k-points) on 16 vCPUs.", "r²SCAN+SOC single point with band energies, 2 runs (10 atoms, 36 k-points, bands at 96 k-points): 92 s to 1.9 min each on 16 vCPUs (Intel Xeon).", "BoltzTraP2, band interpolation and Boltzmann transport, 3 runs (10 atoms, 22 bands): from 41 s (327 irreducible k-points) to 46 s (218 irreducible k-points) on 4 vCPUs (AMD EPYC), summing to 2.2 min.", "BoltzTraP2, band interpolation and search for valleys (10 atoms, 22 bands, 141 irreducible k-points): 5 s on 4 vCPUs (AMD EPYC).", "Together these used 3.3 vCPU-hours."]}}